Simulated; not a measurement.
{"formula": "MnP2S6", "space_group": "R3", "property": "magnetic ground state among collinear orders", "method": {"name": "r²SCAN+rVV10", "program": "dft", "known_error": "On insulators without a U in our tests, it told rightly whether a magnet has a net moment or is an antiferromagnet in 124 of 135, missed measured ordered moments by 0.4 μB on average, and gave an order to 9 of 22 that really have none. Its competing phases and elements may have used any of our builds. Put on one zero, their energies agreed within 0.13 meV per atom in nine of ten, but about one magnetic run in fifty ended in another state."}, "notes": ["The moments are spins alone, and a site's is that within a sphere whose radius is about 0.4 of its atom's shortest bond.", "A label such as S1 counts that element's sites, in the structure's order.", "Without a U, the gap in r²SCAN+rVV10 of a compound with moments on an open d shell can be several times too narrow."], "caution": "Some of these results are doubtful; see the notes after them.", "structure": {"cell": {"a": 5.838, "c": 19.086}, "sites": [["Mn", "3a", 0, 0, 0], ["P", "3a", 0, 0, 0.2766], ["P", "3a", 0, 0, 0.3893], ["S", "9b", 0.0111, 0.3157, 0.0817], ["S", "9b", 0.0101, 0.6953, 0.9182]], "relaxed_in": "r²SCAN+rVV10", "starting_structure": "a calculated one from the Alexandria database"}, "values": {"magnetic_order": "ferromagnetic", "kind_of_order_is_decided_in_this_method": true, "net_moment_μB_per_formula_unit": 3.0, "magnetisation_T": 0.19, "site_moments_μB": {"Mn": 3.11, "S1": -0.04, "S2": -0.03}, "list_of_orders": [{"order": "parallel spins", "energy_meV_per_magnetic_atom": 0}, {"order": "spins opposed in none of the Mn–Mn pairs at 5.84 Å and all at 7.20 Å", "energy_meV_per_magnetic_atom": 2.2}, {"order": "spins opposed in 1/3 of the Mn–Mn pairs at 5.84 Å and 1/6 at 7.20 Å", "energy_meV_per_magnetic_atom": 14.7}, {"order": "spins opposed in 2/3 of the Mn–Mn pairs at 5.84 Å and 1/3 at 7.20 Å", "energy_meV_per_magnetic_atom": 30}]}, "ground_state": {"method": "r²SCAN+rVV10", "program": "dft", "energy_above_hull_meV_per_atom": 41}, "notes_on_the_results": {"notes": ["By their coarse meshes of k-points, the list's energies can be several meV off.", "This is the lowest state found from nine collinear starts. The list's distances and energies, per Mn, are from rougher runs with fewer k-points, on the structure relaxed from parallel spins. With the full k-points, and relaxed only where that promised a gain, the best other state lies 2.2 meV per Mn higher. The list leaves out further states, from +30 up."]}}